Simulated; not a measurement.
{"formula": "V2RuIr", "space_group": "Immm", "property": "Bader charges", "method": {"name": "r²SCAN, with Bader's analysis of the density", "program": "our DFT code", "known_error": "In our tests on over 100 crystals, our DFT code's and VASP's mean charges of an element differed by 0.01 e in the median, and by about 0.3 e at most, in perchlorates, where our DFT code's match a calculation with all the electrons."}, "notes": ["A Bader charge is not an oxidation state: in a salt it's usually smaller, and in an alloy it also counts how the atoms share the space.", "Our own script averages the atoms' charges, and gives any maximum of the density on a bond between two like atoms of a non-metal or metalloid to those atoms.", "Electrons between the atoms, as in an electride, count as an atom's unless the density has a maximum there.", "The values leave out spin–orbit coupling.", "The remaining notes are on the crystal's structure and ground state.", "r²SCAN can give a metal moments that are too large, or that the real one lacks, and can choose the wrong order."], "structure": {"cell": {"a": 5.679, "b": 5.789, "c": 6.603}, "sites": [["V", "8n", 0.2479, 0.2851, 0], ["Ru", "4i", 0, 0, 0.2215], ["Ir", "4j", 0.5, 0, 0.2173]], "relaxed_in": "r²SCAN", "starting_structure": "a calculated one from the Alexandria database"}, "values": {"mean_charges_e": {"V": 1.16, "Ru": -0.83, "Ir": -1.49}, "mean_basin_volumes_Å3": {"V": 9.1, "Ru": 16.7, "Ir": 19.3}}, "ground_state": {"method": "r²SCAN", "program": "our DFT code", "energy_above_hull_meV_per_atom": 0, "magnetic_order": "antiferromagnetic"}, "run_times": {"this_property": ["Our DFT code, r²SCAN single point with Bader charges (16 atoms, 432 k-points, spin-polarised): 1.7 min on 16 vCPUs (Intel Xeon)."]}}